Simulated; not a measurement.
{"material": "amorphous Si₈₃N₁₇ at 2.247 g/cm³", "family": "covalent amorphous films", "design": {"base": "Si", "second": "N", "second_percent": 17, "third": null, "third_percent": 0, "fourth": null, "fourth_percent": 0, "packing": 91}, "nominal_atomic_percent": {"N": 17.0, "Si": 83.0}, "method": "One cell of this glass, which learned potentials quenched from the melt and DFT then relaxed. One cell's values scatter about the glass's. Springs hindered gas molecules from forming while it was hot, and where there is Si they also hinder any O from bonding to C or H. The density is an input. So fast a quench leaves far more dangling bonds than a real film has, and the composition may really crystallise or unmix. VASP then calculated the cells in r²SCAN+rVV10 at one k-point, without spin. A cell counts as relaxed if no force is over 0.15 eV/Å. A learned potential proposes how the ions follow a strain or a field, and directions in which it slides are pinned. That can leave one cell's modulus a fifth too high. The moduli are Voigt's averages, an upper bound. Neighbours are counted within 0.4 Å of the sum of their covalent radii but not across four-membered rings, and their means are over the atoms other than hydrogen. The mean bond length averages each kind of bond's median, and leaves out bonds to hydrogen. The formation energy is from the elements' crystals and molecules, whose runs had their own cutoff and k-meshes, with no correction. The electrons' responses are plain r²SCAN's. The spectrum is of independent electrons on a finer mesh, with the empty bands raised by HSE06's shift. The index is at 633 nm, from ε∞ in a finite field, with that spectrum's dispersion. A defect's absorption can pull a cell's index below √ε∞.", "check_against_measurements": {"summary": "Against measurements on deposited films, at their measured densities, this method's mean error, and its root-mean-square error in a change, were: Young's modulus 15% high and 31% (9 cases, and 4 with no value); index 31% high and 76% (10 cases, and 7 with no value); dielectric constant κ 4% low and 23% (13 cases, and 1 with no value). Over amorphous materials of all sorts, they were 1% high and 2% for 50 bond lengths, and 1% high and 13% for 53 coordination numbers. The index did no better than predicting no change. No formation energy or thermal conductivity was compared.", "properties": {"Young's modulus": {"bar": "missed, with an error in a change of 31%, against a bar of 22% and 143% for predicting no change", "least_change_taken_as_resolved": "37%"}, "dielectric constant κ": {"bar": "missed, with an error in a change of 23%, against a bar of 15% and 40% for predicting no change", "least_change_taken_as_resolved": "27%"}, "mean bond length": {"bar": "missed, with an error in a change of 2.7% among films, against a bar of 2% and 22% for predicting no change", "least_change_taken_as_resolved": "4%"}, "mean coordination number": {"bar": "missed, with an error in a change of 13% (15% among films), against a bar of 10% and 69% for predicting no change", "least_change_taken_as_resolved": "17%"}}, "failed": {"refractive index": "an error in a change of 76%, against a bar of 3.5% and 18% for predicting no change"}}, "atoms_in_the_cell": {"N": 16, "Si": 81}, "density_g_per_cm3": 2.247, "youngs_modulus_gpa": 118.644, "mean_coordination": 3.753, "mean_bond_length_angstrom": 2.23, "formation_energy_ev_per_atom": -0.033, "pressure_gpa": -4.181, "bulk_modulus_gpa": 68.552, "shear_modulus_gpa": 48.964, "failures": [], "structure_from_the_learned_potential": {"cubic_cell_side_angstrom": 12.269, "positions_angstrom": {"N": [[8.377, 8.876, 5.481], [11.979, 1.047, 11.686], [10.351, 10.312, 6.436], [11.679, 12.061, 5.383], [7.275, 9.339, 2.845], [5.601, 10.555, 6.661], [7.974, 0.62, 9.586], [5.079, 0.111, 4.694], [6.753, 0.824, 6.913], [10.414, 0.253, 8.174], [8.004, 10.656, 7.964], [5.624, 11.57, 9.203], [9.865, 10.388, 3.567], [9.715, 10.39, 10.033], [5.304, 2.057, 8.772], [7.831, 11.275, 5.126]], "Si": [[2.174, 3.205, 6.923], [6.326, 4.48, 11.318], [4.308, 2.113, 7.263], [2.79, 5.703, 9.767], [3.168, 6.957, 11.715], [8.65, 10.303, 6.415], [7.148, 2.355, 6.134], [2.527, 3.399, 10.32], [5.852, 8.275, 3.057], [5.016, 0.877, 3.107], [8.788, 8.86, 10.232], [7.812, 3.032, 0.191], [2.091, 1.94, 4.932], [10.162, 3.909, 0.001], [11.189, 5.958, 11.429], [7.078, 4.61, 3.862], [3.099, 4.087, 1.791], [8.538, 5.456, 5.473], [1.096, 10.587, 7.766], [8.448, 1.098, 11.227], [0.359, 1.763, 0.885], [7.788, 7.472, 6.266], [0.646, 8.907, 4.232], [4.748, 9.625, 1.29], [6.456, 0.742, 8.663], [11.117, 1.853, 8.698], [9.638, 7.591, 12.061], [10.84, 4.806, 5.4], [8.127, 4.069, 7.392], [2.487, 2.445, 0.217], [0.968, 6.635, 8.472], [9.074, 11.642, 8.977], [6.791, 8.726, 11.549], [7.492, 6.629, 0.122], [1.025, 5.232, 2.329], [4.664, 5.462, 0.636], [6.33, 11.817, 5.749], [8.245, 2.523, 3.963], [1.014, 6.809, 0.54], [5.25, 3.773, 5.277], [4.296, 5.76, 6.205], [6.274, 10.273, 8.239], [7.036, 10.062, 1.232], [7.049, 5.37, 9.118], [4.838, 8.473, 8.734], [1.297, 2.041, 8.772], [11.549, 3.622, 1.882], [4.378, 9.061, 11.104], [0.787, 8.886, 9.331], [2.369, 10.261, 5.774], [1.913, 5.626, 6.428], [11.079, 10.466, 4.82], [6.372, 6.17, 2.122], [0.024, 12.267, 2.315], [8.7, 7.127, 8.596], [12.215, 1.075, 4.361], [11.358, 11.588, 7.045], [8.261, 9.921, 4.086], [4.818, 2.716, 10.343], [10.658, 2.905, 3.965], [1.591, 11.052, 1.067], [8.268, 12.041, 0.978], [4.845, 6.124, 8.491], [0.495, 6.225, 4.573], [4.374, 9.309, 6.545], [0.57, 11.855, 11.202], [7.195, 1.53, 2.124], [10.944, 9.328, 0.661], [4.168, 11.429, 10.195], [11.364, 10.05, 10.679], [10.487, 3.939, 7.689], [3.824, 2.843, 3.622], [4.222, 0.879, 11.865], [10.973, 5.893, 9.001], [2.042, 12.086, 9.293], [0.738, 8.89, 1.726], [10.222, 11.115, 1.988], [3.877, 11.77, 1.518], [10.652, 1.935, 10.998], [3.558, 0.229, 5.659], [5.481, 7.615, 5.399]]}}, "structure_relaxed_by_dft": {"cubic_cell_side_angstrom": 12.269, "positions_angstrom": {"N": [[8.368, 8.9, 5.482], [12.012, 1.069, 11.64], [10.359, 10.303, 6.43], [11.693, 12.042, 5.378], [7.23, 9.375, 2.864], [5.587, 10.563, 6.684], [7.977, 0.625, 9.579], [5.044, 0.122, 4.728], [6.683, 0.85, 6.927], [10.432, 0.25, 8.162], [8.009, 10.672, 7.965], [5.651, 11.54, 9.232], [9.85, 10.398, 3.556], [9.739, 10.384, 10.01], [5.209, 1.964, 8.86], [7.816, 11.295, 5.145]], "Si": [[2.179, 3.238, 6.9], [6.329, 4.501, 11.295], [3.89, 1.71, 7.672], [2.809, 5.697, 9.751], [3.156, 6.968, 11.691], [8.657, 10.322, 6.419], [7.042, 2.392, 6.133], [2.525, 3.418, 10.347], [5.832, 8.274, 3.097], [5.003, 0.888, 3.126], [8.809, 8.851, 10.21], [7.788, 3.016, 0.156], [2.099, 1.939, 4.937], [10.159, 3.901, 12.249], [11.196, 5.954, 11.396], [7.126, 4.654, 3.778], [3.095, 4.118, 1.79], [8.555, 5.461, 5.442], [1.104, 10.582, 7.773], [8.455, 1.069, 11.232], [0.346, 1.788, 0.864], [7.834, 7.473, 6.267], [0.652, 8.906, 4.219], [4.745, 9.659, 1.292], [6.448, 0.727, 8.676], [11.094, 1.86, 8.666], [9.664, 7.614, 12.033], [10.852, 4.808, 5.364], [8.12, 4.054, 7.366], [2.472, 2.467, 0.235], [0.997, 6.662, 8.47], [9.088, 11.647, 8.975], [6.85, 8.752, 11.528], [7.516, 6.658, 0.115], [0.994, 5.237, 2.307], [4.664, 5.488, 0.625], [6.312, 11.829, 5.773], [8.223, 2.533, 3.97], [1.003, 6.806, 0.495], [5.34, 3.849, 5.141], [4.334, 5.727, 6.196], [6.295, 10.259, 8.248], [7.029, 10.042, 1.213], [7.097, 5.364, 9.104], [4.883, 8.434, 8.754], [1.316, 2.073, 8.767], [11.526, 3.618, 1.881], [4.43, 9.069, 11.123], [0.846, 8.915, 9.397], [2.344, 10.198, 5.776], [1.946, 5.674, 6.423], [11.073, 10.45, 4.807], [6.368, 6.215, 2.096], [12.261, 0.033, 2.295], [8.757, 7.132, 8.574], [12.219, 1.065, 4.361], [11.381, 11.567, 7.043], [8.241, 9.95, 4.088], [4.822, 2.731, 10.412], [10.641, 2.875, 3.962], [1.583, 11.09, 1.087], [8.233, 12.027, 0.979], [4.877, 6.09, 8.483], [0.522, 6.218, 4.55], [4.373, 9.301, 6.571], [0.6, 11.853, 11.195], [7.194, 1.526, 2.123], [10.97, 9.364, 0.637], [4.199, 11.428, 10.234], [11.394, 10.061, 10.655], [10.494, 3.94, 7.634], [3.83, 2.86, 3.61], [4.205, 0.896, 11.934], [11.004, 5.888, 8.964], [2.105, 12.068, 9.273], [0.764, 8.899, 1.696], [10.201, 11.131, 1.973], [3.856, 11.788, 1.567], [10.649, 1.921, 10.974], [3.5, 0.157, 5.657], [5.519, 7.603, 5.458]]}}, "run_times": ["melt and quenches on learned NEPs in LAMMPS, and an anneal on PET-MAD-S 1.6, 6 runs (97 to 104 atoms): 2,215 to 2,576 s each on 4 vCPUs (Intel Xeon).", "r²SCAN+rVV10 relaxation in VASP, 6 runs (97 to 104 atoms): 298 to 719 s each on 16 vCPUs (AMD EPYC, Intel Xeon).", "r²SCAN response to a field in VASP, with no result, 3 runs: 81 to 131 s each on 16 vCPUs (AMD EPYC).", "r²SCAN+rVV10 elastic constants in VASP, 6 runs (97 to 104 atoms): 711 to 1,669 s each on 16 vCPUs (AMD EPYC, Intel Xeon).", "HSE06 levels in VASP, 4 runs (97 to 104 atoms): 104 to 162 s each on 16 vCPUs (AMD EPYC).", "r²SCAN optical spectrum in VASP, 4 runs (97 to 104 atoms): 440 to 1,133 s each on 16 vCPUs (AMD EPYC).", "r²SCAN response to a field in VASP (97 atoms): 3,668 s on 16 vCPUs (AMD EPYC).", "r²SCAN response to a field in VASP (again, by damped steps, as the Born charges had missed their sum rule) (97 atoms): 12,339 s on 16 vCPUs (AMD EPYC).", "r²SCAN+rVV10 force constants in VASP (97 atoms): 664 s on 16 vCPUs (AMD EPYC)."]}